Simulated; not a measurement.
{"formula": "NaClO4", "space_group": "Pnma", "property": "band gap under pressure", "method": {"name": "r²SCAN, from cells of slightly less and more volume with the shape and atoms relaxed, at 0 K", "program": "dft", "known_error": "In our tests of r²SCAN on nine mostly stiff crystals without moments, the gap's dE/d ln V was on average 1.0 eV from the measured one and its dE/dP 7 meV per GPa, though a soft crystal's error per GPa can be many times that."}, "notes": ["The remaining notes are on the crystal's structure and ground state.", "A real form can lie above another if it is made at high pressure or temperature. DFT can also misrank two forms, as r²SCAN puts rutile above anatase, and hcp Co above bcc.", "The gap in r²SCAN is typically 20 to 30% too narrow, by our tests."], "caution": "Some of these results are doubtful; see the notes after them.", "structure": {"cell": {"a": 7.759, "b": 5.467, "c": 7.193}, "sites": [["Na", "4c", 0.2064, 0.25, 0.2074], ["Cl", "4c", 0.0448, 0.25, 0.6765], ["O", "4c", 0.1945, 0.25, 0.5567], ["O", "4c", 0.3888, 0.25, 0.9319], ["O", "8d", 0.0486, 0.0329, 0.7931]], "relaxed_in": "r²SCAN", "starting_structure": "a calculated one from the Materials Project"}, "values": {"gap_slope_with_pressure_meV_per_GPa": 221, "gap_slope_with_log_volume_eV": -3.79, "least_direct_gap_slope_with_log_volume_eV": -3.86, "hydrostatic_bulk_modulus_GPa": 17.1}, "ground_state": {"method": "r²SCAN", "program": "dft", "energy_above_hull_meV_per_atom": 83, "band_gap_eV": 6.44, "magnetic_order": "none"}, "notes_on_the_results": {"notes": ["With 2% less and more volume (steps of 0.02 in ln V), and the shape and atoms relaxed, the pressure changes by +0.39 and −0.30 GPa, which is a bulk modulus of 17.1 GPa. Each 1% of volume changes a by 0.01%, b by 0.28% and c by 0.72%.", "The r²SCAN gap changes by +75 meV when squeezed and by −76 meV when stretched, so dE/d ln V is −3.79 eV and dE/dP is 221.1 meV per GPa.", "The least direct gap changes by +78 meV when squeezed and by −76 meV when stretched, so its dE/d ln V is −3.86 eV and its dE/dP is 225.3 meV per GPa.", "Its elastic constants didn't settle whether the structure is mechanically stable, and these results are for it with its symmetry kept.", "The remaining notes are on the crystal's structure and ground state.", "Another structure of this formula, a measured one (COD 8103733) in space group Cmcm, lies 17 meV per atom below the crystal."]}, "run_times": {"this_property": ["r²SCAN relaxation in a fixed cell, 6 runs (24 atoms, 128 k-points): from 7 s (1 step) to 39 s (6 steps) on 16 vCPUs, summing to 1.9 min.", "r²SCAN single point with band energies, 3 runs (24 atoms, 36 k-points): from 5 s (bands at 47 k-points) to 14 s (bands at 48 k-points) on 16 vCPUs, summing to 27 s.", "Together these used 37 vCPU-minutes."]}}